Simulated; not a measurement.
{"formula": "Na4Al3Si3O12I", "space_group": "P-43n", "property": "infrared spectrum", "method": {"name": "r²SCAN, from the harmonic vibrations at Γ and the Born charges", "program": "dft", "known_error": "In our tests of r²SCAN on 200 measured infrared and Raman lines of 41 crystals, half of the frequencies were within 1.6% and nine in ten within 7%, soft ones worst, but no intensity was compared with a measurement."}, "notes": ["By symmetry, the optical modes are 4A1 + 10E, seen in Raman spectra alone; 18T2, seen in both Raman and infrared spectra; and 6A2 + 17T1, seen in neither.", "Only a few kinds of bond are examined in naming a mode's motion, so it may also stretch others.", "The lines are at their harmonic, transverse frequencies. Stability away from Γ wasn't calculated. Intensities are areas, averaged over directions and for a mole of the formula as it's written. A relative one has the largest as 100, and is null where symmetry forbids the line. Only the main shares of the kinetic energy are given.", "The values leave out spin–orbit coupling.", "The remaining notes are on the crystal's structure and ground state.", "The gap in r²SCAN is typically 20 to 30% too narrow, by our tests.", "With spin–orbit coupling a gap in r²SCAN is usually too narrow, so it needn't be nearer the real one than the gap without."], "caution": "Some of these results are doubtful; see the notes after them.", "values": {"infrared_active_lines": 18, "strongest_line_cm-1": 989, "its_intensity_km_per_mol": 4560, "total_intensity_km_per_mol": 13055, "highest_polar_longitudinal_frequency_cm-1": 1074, "lines": [{"frequency_cm-1": 39, "symmetry": "T1", "relative_intensity": null, "raman_active": false, "kinetic_energy": "I 88%"}, {"frequency_cm-1": 55, "symmetry": "T2", "relative_intensity": 0, "raman_active": true, "kinetic_energy": "I 71%"}, {"frequency_cm-1": 82, "symmetry": "T1", "relative_intensity": null, "raman_active": false, "kinetic_energy": "O 50%, Na 30%"}, {"frequency_cm-1": 99, "symmetry": "T2", "relative_intensity": 3, "raman_active": true, "kinetic_energy": "O 74%"}, {"frequency_cm-1": 108, "symmetry": "T1", "relative_intensity": null, "raman_active": false, "kinetic_energy": "O 63%, Na 25%"}, {"frequency_cm-1": 136, "symmetry": "T2", "relative_intensity": 0, "raman_active": true, "kinetic_energy": "O 57%, Si 20%, Al 15%"}, {"frequency_cm-1": 137, "symmetry": "A1", "relative_intensity": null, "raman_active": true, "kinetic_energy": "Na 87%"}, {"frequency_cm-1": 140, "symmetry": "T1", "relative_intensity": null, "raman_active": false, "kinetic_energy": "Na 79%"}, {"frequency_cm-1": 143, "symmetry": "E", "relative_intensity": null, "raman_active": true, "kinetic_energy": "Na 44%, O 43%"}, {"frequency_cm-1": 151, "symmetry": "T2", "relative_intensity": 2, "raman_active": true, "kinetic_energy": "Na 87%"}, {"frequency_cm-1": 161, "symmetry": "T2", "relative_intensity": 0, "raman_active": true, "kinetic_energy": "Na 78%"}, {"frequency_cm-1": 174, "symmetry": "T1", "relative_intensity": null, "raman_active": false, "kinetic_energy": "Na 60%, O 39%"}, {"frequency_cm-1": 176, "symmetry": "A2", "relative_intensity": null, "raman_active": false, "kinetic_energy": "Na 91%"}, {"frequency_cm-1": 181, "symmetry": "E", "relative_intensity": null, "raman_active": true, "kinetic_energy": "Na 99%"}, {"frequency_cm-1": 203, "symmetry": "T1", "relative_intensity": null, "raman_active": false, "kinetic_energy": "O 43%, Na 42%"}, {"frequency_cm-1": 208, "symmetry": "T2", "relative_intensity": 9, "raman_active": true, "kinetic_energy": "Na 62%, O 29%"}, {"frequency_cm-1": 220, "symmetry": "A2", "relative_intensity": null, "raman_active": false, "kinetic_energy": "Al 35%, Si 33%, O 26%"}, {"frequency_cm-1": 234, "symmetry": "T1", "relative_intensity": null, "raman_active": false, "kinetic_energy": "O 56%, Si 19%, Na 17%"}, {"frequency_cm-1": 238, "symmetry": "A1", "relative_intensity": null, "raman_active": true, "kinetic_energy": "O 87%"}, {"frequency_cm-1": 241, "symmetry": "T2", "relative_intensity": 0, "raman_active": true, "kinetic_energy": "O 41%, Al 22%, Si 19%"}, {"frequency_cm-1": 245, "symmetry": "E", "relative_intensity": null, "raman_active": true, "kinetic_energy": "Na 54%, O 39%"}, {"frequency_cm-1": 259, "symmetry": "T1", "relative_intensity": null, "raman_active": false, "kinetic_energy": "O 77%, Na 16%"}, {"frequency_cm-1": 281, "symmetry": "T1", "relative_intensity": null, "raman_active": false, "kinetic_energy": "O 75%, Al 18%"}, {"frequency_cm-1": 293, "symmetry": "T2", "relative_intensity": 2, "raman_active": true, "kinetic_energy": "O 88%"}, {"frequency_cm-1": 301, "symmetry": "E", "relative_intensity": null, "raman_active": true, "kinetic_energy": "O 86%"}, {"frequency_cm-1": 338, "symmetry": "T1", "relative_intensity": null, "raman_active": false, "kinetic_energy": "O 79%"}, {"frequency_cm-1": 361, "symmetry": "A2", "relative_intensity": null, "raman_active": false, "kinetic_energy": "O 86%"}, {"frequency_cm-1": 370, "symmetry": "T2", "relative_intensity": 0, "raman_active": true, "kinetic_energy": "O 70%, Al 25%"}, {"frequency_cm-1": 401, "symmetry": "E", "relative_intensity": null, "raman_active": true, "kinetic_energy": "O 55%, Al 33%"}, {"frequency_cm-1": 403, "symmetry": "T2", "relative_intensity": 7, "raman_active": true, "kinetic_energy": "O 65%, Al 26%"}, {"frequency_cm-1": 404, "symmetry": "T1", "relative_intensity": null, "raman_active": false, "kinetic_energy": "O 48%, Al 35%"}, {"frequency_cm-1": 424, "symmetry": "T2", "relative_intensity": 35, "raman_active": true, "kinetic_energy": "O 56%, Al 30%"}, {"frequency_cm-1": 447, "symmetry": "A1", "relative_intensity": null, "raman_active": true, "kinetic_energy": "O 100%"}, {"frequency_cm-1": 454, "symmetry": "T2", "relative_intensity": 15, "raman_active": true, "kinetic_energy": "O 71%, Si 23%"}, {"frequency_cm-1": 458, "symmetry": "E", "relative_intensity": null, "raman_active": true, "kinetic_energy": "O 91%"}, {"frequency_cm-1": 487, "symmetry": "E", "relative_intensity": null, "raman_active": true, "kinetic_energy": "O 95%"}, {"frequency_cm-1": 500, "symmetry": "A2", "relative_intensity": null, "raman_active": false, "kinetic_energy": "O 96%"}, {"frequency_cm-1": 558, "symmetry": "T1", "relative_intensity": null, "raman_active": false, "kinetic_energy": "Al 45%, O 45%"}, {"frequency_cm-1": 594, "symmetry": "E", "relative_intensity": null, "raman_active": true, "kinetic_energy": "Al 39%, Si 31%, O 30%"}, {"frequency_cm-1": 622, "symmetry": "T1", "relative_intensity": null, "raman_active": false, "kinetic_energy": "O 58%, Si 31%"}, {"frequency_cm-1": 665, "symmetry": "T2", "relative_intensity": 10, "raman_active": true, "kinetic_energy": "Al 53%, Si 29%, O 18%"}, {"frequency_cm-1": 684, "symmetry": "A2", "relative_intensity": null, "raman_active": false, "kinetic_energy": "Al 50%, Si 32%, O 18%"}, {"frequency_cm-1": 706, "symmetry": "T2", "relative_intensity": 7, "raman_active": true, "kinetic_energy": "Si 36%, Al 36%, O 28%"}, {"frequency_cm-1": 727, "symmetry": "T1", "relative_intensity": null, "raman_active": false, "kinetic_energy": "Al 39%, O 31%, Si 30%"}, {"frequency_cm-1": 729, "symmetry": "T2", "relative_intensity": 12, "raman_active": true, "kinetic_energy": "Al 39%, O 31%, Si 30%"}, {"frequency_cm-1": 966, "symmetry": "A2", "relative_intensity": null, "raman_active": false, "kinetic_energy": "O 69%, Si 28%", "motion": "stretches Si–O"}, {"frequency_cm-1": 979, "symmetry": "T2", "relative_intensity": 82, "raman_active": true, "kinetic_energy": "O 72%, Si 25%", "motion": "stretches Si–O"}, {"frequency_cm-1": 989, "symmetry": "T2", "relative_intensity": 100, "raman_active": true, "kinetic_energy": "O 70%, Si 26%", "motion": "stretches Si–O"}, {"frequency_cm-1": 1002, "symmetry": "T1", "relative_intensity": null, "raman_active": false, "kinetic_energy": "O 71%, Si 25%", "motion": "stretches Si–O"}, {"frequency_cm-1": 1003, "symmetry": "T2", "relative_intensity": 2, "raman_active": true, "kinetic_energy": "O 70%, Si 27%", "motion": "stretches Si–O"}, {"frequency_cm-1": 1003, "symmetry": "A1", "relative_intensity": null, "raman_active": true, "kinetic_energy": "O 100%", "motion": "stretches Si–O"}, {"frequency_cm-1": 1029, "symmetry": "E", "relative_intensity": null, "raman_active": true, "kinetic_energy": "O 89%", "motion": "stretches Si–O"}, {"frequency_cm-1": 1040, "symmetry": "T1", "relative_intensity": null, "raman_active": false, "kinetic_energy": "O 86%", "motion": "stretches Si–O"}, {"frequency_cm-1": 1071, "symmetry": "E", "relative_intensity": null, "raman_active": true, "kinetic_energy": "O 71%, Si 28%", "motion": "stretches Si–O"}, {"frequency_cm-1": 1094, "symmetry": "T1", "relative_intensity": null, "raman_active": false, "kinetic_energy": "O 70%, Si 29%", "motion": "stretches Si–O"}]}, "structure": {"cell": {"a": 9.005}, "sites": [["Na", "8e", 0.199, 0.199, 0.199], ["Al", "6c", 0.25, 0.5, 0], ["Si", "6d", 0.25, 0, 0.5], ["O", "24i", 0.0522, 0.3584, 0.6514], ["I", "2a", 0, 0, 0]], "relaxed_in": "r²SCAN", "starting_structure": "a measured one from the Crystallography Open Database"}, "ground_state": {"method": "r²SCAN", "program": "dft", "energy_above_hull_meV_per_atom": 0, "magnetic_order": "none"}, "notes_on_the_results": {"notes": ["The second strongest line, at 979 cm⁻¹, is 82% as strong as the strongest, so a small error could make them change places.", "The Born charges, as means over directions and each element's atoms, are 1.06 for Na, 2.67 for Al, 3.06 for Si, −1.71 for O and −0.95 for I. A line's dipole needn't follow from the mean Born charges, since their principal values run from −2.57 to −1.23 for O. A flat surface's strongest phonon polariton, at which the permittivity is −1, lies at 1047 cm⁻¹.", "The remaining notes are on the crystal's structure and ground state.", "The ground state's band edges weren't searched for again with spin–orbit coupling, so its gap with that may be too wide."]}, "run_times": {"this_property": ["r²SCAN DFPT Γ-point phonons, permittivity and Born charges with their ground state (46 atoms, 3×3×3 k-mesh, further k-points of its own for the field's response): 2.6 min on 16 vCPUs (Intel Xeon)."]}}